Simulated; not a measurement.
{"step": "H2O* + Cl* → HCl* + OH*", "face": "NiSi(111)", "about": "Part of a network of reactions for the thermal atomic layer deposition of NiSi on itself. The slab was cut from the crystal at rev-vdW-DF2's lattice (a = 5.156, b = 3.364, c = 5.600 Å), and is 8.2 Å thick, with its lowest 57% of atoms held and Ni and Si outermost. In rev-vdW-DF2 it had the lowest surface energy, by only 1 to 3%, of 39 endings of 9 low-index faces that aren't polar, each in its smallest cell, at chemical potentials midway between those of the film's equilibria with its two neighbouring solids. In rev-vdW-DF2's tests of this slab with Cl, CO and an adatom, a finer k-mesh than the energies' moved an energy of adsorption by up to 0.01 eV (0.8%), a wider cell (where the site was the same) by 0.009 eV (0.7%), and more held layers by 0.03 eV (2.3%), where the percentages are of those energies' mean size.", "method": "Plane-wave PAW DFT in our DFT code. rev-vdW-DF2 made the structures and vibrations, from starts that learned potentials proposed, and r²SCAN+rVV10, optB88-vdW and RPBE are single points on those structures. optB88-vdW is close kin to rev-vdW-DF2, so their agreement shows little, and RPBE has no dispersion, so it binds large fragments too weakly. A star marks what is adsorbed. Each fragment is alone in its cell on a clean face, where a film that grows is crowded and rough. Energies are electronic, with no zero-point energy unless they say so. The slab is Ni42Si48, with its lowest 51 atoms held, in a cell of 1.16 nm² by 25 Å, with a dipole correction. Its k-mesh is 2×2 shifted for structures and 3×3 shifted for energies, which are extrapolated from a Gaussian smearing of 0.2 eV. Each energy had a search for lower electronic states. rev-vdW-DF2's also tested for a magnet, and the other methods have spin only where it found one. Wavenumbers are with the slab held still, so by the reduced mass the stretch of a bond to one of its atoms is too low, by up to about half where that atom is much the lighter. Reactants and products are each at their lowest found, and apart, from runs that aren't among those timed here. Atoms count as bonded within 1.22 times the sum of their covalent radii plus 0.1 Å, and hollows of different stacking aren't told apart.", "search": "The learned potential PET-MAD began 18 scans and 40 guesses with the bonds half made, and refined the lowest, which it also tried at 24 other places. Another learned potential climbed from 32 copies of the lowest tops. DFT tried 4 of the lowest paths, and a lower one may exist. Moves between sites and conformers are taken to be faster than the step. One calculator jumped between all these structures, which is the likely cause of any warning on its trajectory's energy.", "known_errors": ["Against 15 barriers of small molecules on Ru, Rh, Ir and NiAl, derived from measurements (three are those of functionals that match molecular beams, one of them RPBE), the mean absolute error was 0.41 eV (46% of the mean size) in rev-vdW-DF2, 0.50 (55%) in r²SCAN+rVV10, 0.35 (39%) in optB88-vdW and 0.16 (18%) in RPBE. On average rev-vdW-DF2 put the 7 from the gas 0.56 eV (77%) too low, the 5 splittings on the surface 0.29 eV (31%) too low and the 3 recombinations 0.28 eV (22%) too high. In rev-vdW-DF2, 29 differences between them of over 0.2 eV (0.87 on average) were 58% off, and 86% had the right sign. So rev-vdW-DF2 missed our pass mark (0.2 eV and 25%, with differences under 50% off and 85% right in sign). RPBE met it. Trends between faces are barely tested. No measured case had a halogen, a precursor or a large ligand, or was on Mo or a silicide.", "A random 162 steps were searched again on PET-MAD alone, about three times as hard and from another seed. In rev-vdW-DF2 its top was over 0.1 eV lower (about 14% of a typical barrier) in 24, and that much higher in 11. Only 10 of the lower ones were converged saddles that lead to the products, and those were at most 0.5 eV lower.", "As a test of the program alone, VASP made r²SCAN+rVV10 single points on the same structures for 1099 steps of smaller fragments without spin. Its barriers differed from our DFT code's by a mean 0.004 eV (0.6% of their mean size), and by at most 0.03."], "outcome": "The top is a saddle that was converged on DFT's forces, with a negative curvature along its mode. DFT relaxations from its two sides gave the structures before and after it. Those could stop at 0.05 eV/Å, so either may be a shelf and no true minimum.", "top_above_the_reactants_eV": {"rev-vdW-DF2": 0.44, "r²SCAN+rVV10": 0.59, "optB88-vdW": 0.4, "RPBE": 0.48, "range": "0.19 eV, 40% of their mean size (0.19 eV without RPBE)"}, "reaction_energy_eV": {"rev-vdW-DF2": 0.49, "r²SCAN+rVV10": 0.63, "optB88-vdW": 0.42, "RPBE": 0.41, "range": "0.22 eV, 45% of their mean size (0.21 eV without RPBE)", "signs": "agree"}, "rates": {"about": "By transition-state theory, at kT/h over the highest in free energy of the top and the two sides, with no tunnelling, diffusion or count of equivalent paths. Where two fragments meet, a constant is per site, and is to be multiplied by both coverages. The adsorbate's atoms vibrate harmonically on a rigid slab, with imaginary modes and those under 50 cm⁻¹ raised to that, which understates the entropy of what is loosely bound.", "°C": [200, 300, 400], "forward": {"rev-vdW-DF2_zero_point_change_to_the_top_eV": -0.13, "rev-vdW-DF2_prefactor_over_the_top_at_300_°C_per_s": "1.7e+12", "log10_rate_constant_per_s": {"rev-vdW-DF2": [8.9, 9.4, 9.9], "r²SCAN+rVV10": [7.3, 8.1, 8.7], "optB88-vdW": [9.3, 9.8, 10.2], "RPBE": [8.5, 9.1, 9.6], "range": [2.0, 1.7, 1.5], "range_without_RPBE": [2.0, 1.7, 1.5]}}, "backward": {"rev-vdW-DF2_zero_point_change_to_the_top_eV": 0.0, "rev-vdW-DF2_prefactor_over_the_top_at_300_°C_per_s": "1.7e+11", "log10_rate_constant_per_s": {"rev-vdW-DF2": [11.8, 11.6, 11.5], "r²SCAN+rVV10": [11.8, 11.6, 11.5], "optB88-vdW": [11.5, 11.4, 11.3], "RPBE": [10.5, 10.6, 10.7], "range": [1.3, 1.0, 0.8], "range_without_RPBE": [0.3, 0.2, 0.2]}}}, "in_rev-vdW-DF2": {"apart": {"H2O*": "O to 1 Si", "Cl*": "Cl to 1 Si", "HCl*": "no bond to the slab", "OH*": "O to 1 Si"}, "along_the_path": {"before": {"eV_against_the_top_on_the_structures_mesh": -0.28, "parting_O1–H3_Å": 1.02, "forming_H3–Cl4_Å": 2.01, "bonded": "O to 1 Si; Cl to 1 Si"}, "top": {"eV_against_the_top_on_the_structures_mesh": 0.0, "parting_O1–H3_Å": 1.37, "forming_H3–Cl4_Å": 1.45, "bonded": "O to 1 Si; Cl to 1 Si"}, "after": {"eV_against_the_top_on_the_structures_mesh": -0.06, "parting_O1–H3_Å": 1.7, "forming_H3–Cl4_Å": 1.33, "bonded": "O to 1 Si"}}, "at_the_top": {"bonds_to_the_slab_Å": {"O1–Si(s)": [1.74], "Cl4–Si(s)": [2.7]}, "own_bonds_Å": {"O1–H2": 0.98, "H3–Cl4": 1.45}, "bader_charge_e": -0.78, "bader_charges_e": {"O1": -1.34, "H2": 0.58, "H3": 0.47, "Cl4": -0.5}, "work_function_eV": {"clean": 4.92, "with_it": 4.84}, "largest_move_of_a_slab_atom_Å": 0.07, "wavenumbers_cm-1": "148i 50 104 138 235 256 469 771 859 1110 1174 3611", "structure_Å": "O1 0.00 0.00 1.67; H2 -0.65 -0.62 2.04; H3 -0.13 1.29 2.11; Cl4 -0.21 2.70 2.43; Si(s) 0.39 -0.21 -0.01; Si(s) 0.42 3.18 -0.16"}}, "notes": ["In rev-vdW-DF2, r²SCAN+rVV10 the top lies below the reactants or the products, so the barrier is only the rise to the higher of those."], "run_times": ["a search for a fragment's poses with the learned potential PET-MAD (93 atoms): 289 s on 16 vCPUs (AMD EPYC).", "a search for a step's saddles with the learned potential PET-MAD (94 atoms): 1,536 s on 16 vCPUs (AMD EPYC).", "rev-vdW-DF2 search for a saddle and its ends in our DFT code, with the learned potential PET-MAD choosing the steps, 2 runs (94 atoms): 541 to 673 s each on 16 vCPUs (AMD EPYC).", "rev-vdW-DF2 relaxation of a slab in our DFT code (90 atoms): 40 s on 16 vCPUs (AMD EPYC).", "rev-vdW-DF2 single point on a slab in our DFT code, with a search for lower electronic states, 3 runs (90 to 94 atoms): 27 to 364 s each on 16 vCPUs (AMD EPYC).", "r²SCAN+rVV10 single point on a slab in our DFT code, with a search for lower electronic states, 2 runs (90 to 94 atoms): 126 to 230 s each on 16 vCPUs (AMD EPYC).", "optB88-vdW single point on a slab in our DFT code, with a search for lower electronic states, 2 runs (90 to 94 atoms): 44 to 72 s each on 16 vCPUs (AMD EPYC).", "RPBE single point on a slab in our DFT code, with a search for lower electronic states, 2 runs (90 to 94 atoms): 29 to 56 s each on 16 vCPUs (AMD EPYC).", "searches for saddles and their ends with a learned potential, and not DFT (94 atoms): 29 s on one shared H100.", "rev-vdW-DF2 force constants of an adsorbate by finite differences in our DFT code (94 atoms): 404 s on 16 vCPUs (AMD EPYC)."]}